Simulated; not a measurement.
{"formula": "CsNbO3", "space_group": "P-1", "property": "electric field gradients and quadrupole couplings", "method": {"name": "r²SCAN", "program": "dft", "known_error": "In our tests on 74 crystals, 83 quadrupole couplings of various elements lay typically 10% from the measured ones, and within 25% four times in five, though small ones can be far off."}, "notes": ["The gradients are for atoms at rest. Vzz is the tensor's principal value of largest size. A coupling is the size of eQVzz/h, for the isotope's tabulated quadrupole moment Q (Stone, IAEA, INDC(NDS)-0833, 2021). A site's number counts its element's sites in the structure's order.", "The remaining notes are on the crystal's structure and ground state.", "In a wide-gap oxide of Ti, V, Nb, Ta, Mo or W, the gap in r²SCAN is typically 0 to 15% below the measured edge of absorption, by our tests."], "caution": "Some of these results are doubtful; see the notes after them.", "structure": {"cell": {"a": 5.137, "b": 8.896, "c": 9.268, "alpha": 114.55, "beta": 93.46, "gamma": 94.09}, "sites": [["Cs", "1a", 0, 0, 0], ["Cs", "1b", 0, 0, 0.5], ["Cs", "2i", 0.4159, 0.7098, 0.1022], ["Nb", "2i", 0.0271, 0.5062, 0.3178], ["Nb", "2i", 0.4973, 0.7072, 0.6372], ["O", "2i", 0.0946, 0.4086, 0.8133], ["O", "2i", 0.212, 0.7113, 0.7613], ["O", "2i", 0.238, 0.4284, 0.5107], ["O", "2i", 0.2793, 0.701, 0.4533], ["O", "2i", 0.2961, 0.3732, 0.2142], ["O", "2i", 0.368, 0.0799, 0.2827]], "relaxed_in": "r²SCAN", "starting_structure": "a guess, made by putting other elements into another crystal's structure, and relaxing or resizing it with learned potentials"}, "values": {"sites": {"Cs1": {"Vzz_1e21_V_per_m2": -21.1, "asymmetry": 0.89, "isotope": "133Cs", "quadrupole_coupling_size_MHz": 1.75, "highest_NQR_line_MHz": 0.343}, "Cs2": {"Vzz_1e21_V_per_m2": 16.1, "asymmetry": 0.5, "isotope": "133Cs", "quadrupole_coupling_size_MHz": 1.34, "highest_NQR_line_MHz": 0.279}, "Cs3": {"Vzz_1e21_V_per_m2": -3.15, "asymmetry": 0.99, "isotope": "133Cs", "quadrupole_coupling_size_MHz": 0.261, "highest_NQR_line_MHz": 0.05}, "Nb1": {"Vzz_1e21_V_per_m2": 5.48, "asymmetry": 0.25, "Vzz_axis": "at 26° to its shortest bond (to O)", "isotope": "93Nb", "quadrupole_coupling_size_MHz": 42.4, "highest_NQR_line_MHz": 7.03}, "Nb2": {"Vzz_1e21_V_per_m2": 7.11, "asymmetry": 0.19, "Vzz_axis": "towards a neighbouring O", "isotope": "93Nb", "quadrupole_coupling_size_MHz": 55.0, "highest_NQR_line_MHz": 9.15}, "O1": {"Vzz_1e21_V_per_m2": -2.53, "asymmetry": 0.28, "isotope": "17O", "quadrupole_coupling_size_MHz": 1.56, "highest_NQR_line_MHz": 0.462}, "O2": {"Vzz_1e21_V_per_m2": -1.33, "asymmetry": 0.96, "isotope": "17O", "quadrupole_coupling_size_MHz": 0.821, "highest_NQR_line_MHz": 0.219}, "O3": {"Vzz_1e21_V_per_m2": 3.17, "asymmetry": 0.45, "isotope": "17O", "quadrupole_coupling_size_MHz": 1.96, "highest_NQR_line_MHz": 0.568}, "O4": {"Vzz_1e21_V_per_m2": 1.33, "asymmetry": 0.9, "isotope": "17O", "quadrupole_coupling_size_MHz": 0.823, "highest_NQR_line_MHz": 0.221}, "O5": {"Vzz_1e21_V_per_m2": 1.41, "asymmetry": 0.45, "isotope": "17O", "quadrupole_coupling_size_MHz": 0.873, "highest_NQR_line_MHz": 0.253}, "O6": {"Vzz_1e21_V_per_m2": -1.89, "asymmetry": 0.27, "isotope": "17O", "quadrupole_coupling_size_MHz": 1.17, "highest_NQR_line_MHz": 0.345}}}, "ground_state": {"method": "r²SCAN", "program": "dft", "energy_above_hull_meV_per_atom": 0, "magnetic_order": "none"}, "notes_on_the_results": {"notes": ["By Löwdin's projections, Nb1's d orbitals hold 3.09 electrons, and dxy + dx²−y² − (dxz + dyz)/2 − dz² is −0.08, with z along the axis of Vzz; Nb2's d orbitals hold 3.09 electrons, and dxy + dx²−y² − (dxz + dyz)/2 − dz² is −0.13, with z along the axis of Vzz. These counts move charge from anions to cations, so they compare only between sites with like neighbours, and to about 0.03 electron. A positive imbalance makes Vzz more positive, but uneven p orbitals, which aren't counted, often outweigh it.", "Where the asymmetry is near 1, Vzz's sign and axis say little."]}, "run_times": {"this_property": ["r²SCAN single point with electric field gradients (20 atoms, 112 k-points): 21 s on 16 vCPUs (Intel Xeon).", "r²SCAN single point (20 atoms, 112 k-points): 30 s on 16 vCPUs (Intel Xeon).", "Together these used 14 vCPU-minutes."]}}